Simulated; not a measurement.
{"formula": "Mg2Al5", "space_group": "C2/c", "property": "plasma frequency and Fermi velocity", "method": {"name": "r²SCAN", "program": "The DFT code and BoltzTraP2 26.3.1", "known_error": "In our tests on 28 metals, its plasma frequencies missed the measured ones by 13% in the median and were mostly too high, most of all in the magnets Fe and FeSn, at 1.7 and 2.6 times the measured."}, "notes": ["BoltzTraP2 interpolated the bands from 14525 irreducible k-points. The sums over the Fermi surface are at 300 K, without spin–orbit coupling. The plasma frequency is Drude's, unscreened. All electrons are taken to have one mean free path λ, which isn't calculated. Correlations that make electrons heavier are left out."], "caution": "The crystal's structure or ground state is in some doubt; see the notes after the results.", "structure": {"cell": {"a": 12.991, "b": 5.038, "c": 7.523, "beta": 92.97}, "sites": [["Mg", "8f", 0.0735, 0.1655, 0.1062], ["Al", "4e", 0, 0.6584, 0.25], ["Al", "8f", 0.1484, 0.3401, 0.4633], ["Al", "8f", 0.2142, 0.1725, 0.8195]], "relaxed_in": "r²SCAN", "starting_structure": "a calculated one from the Alexandria database"}, "values": {"plasma_frequency_eV": 8.1, "rms_fermi_velocity_1e5_m_per_s": 10.9, "resistivity_times_mean_free_path_1e-16_ohm_m2": 8.78, "lowest_plasma_frequency_eV": 7.51, "highest_plasma_frequency_eV": 8.52, "resistivity_times_mean_free_path_along_best_axis_1e-16_ohm_m2": 7.95, "resistivity_times_mean_free_path_along_worst_axis_1e-16_ohm_m2": 9.89}, "ground_state": {"method": "r²SCAN", "program": "dft", "energy_above_hull_meV_per_atom": 59, "magnetic_order": "none"}, "notes_on_the_results": {"notes": ["The plasma frequency is 8.52 eV at 25° from [101], 8.22 at 5° from [10−1] and 7.51 along b, with a root mean square of 8.10. On their own k-mesh, these sums have 0.37 states per eV and atom at the Fermi level.", "The resistivity times λ is 7.95 × 10⁻¹⁶ Ω m² at 17° from [101], 8.71 at 13° from [10−1] and 9.89 along b, with a harmonic mean of 8.78.", "The remaining notes are on the crystal's structure and ground state.", "Learned potentials relaxed some other structures of this formula and put them higher, and DFT didn't calculate them, so one may still be lower."]}, "run_times": {"this_property": ["r²SCAN single point with band energies, 20 runs (14 atoms, 192 k-points): from 10 s (bands at 248 k-points) to 41 s (bands at 1,815 k-points) on 16 vCPUs, summing to 8.0 min.", "BoltzTraP2, band interpolation and Boltzmann transport, 4 runs (14 atoms, 9 bands): from 12 s (85 irreducible k-points) to 32 s (1,815 irreducible k-points) on 4 vCPUs (AMD EPYC), summing to 76 s.", "BoltzTraP2, band interpolation and Boltzmann transport, 2 runs (14 atoms, 9 bands): 72 s (5,121 irreducible k-points) and 13 min (14,525 irreducible k-points) on 32 vCPUs (Intel Xeon).", "Together these used 9.6 vCPU-hours."]}}